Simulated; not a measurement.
{"formula": "Zr2PSe2", "space_group": "R-3m", "property": "electric field gradients and quadrupole couplings", "method": {"name": "r²SCAN+rVV10", "program": "dft", "known_error": "In our tests on 74 crystals, 83 quadrupole couplings of various elements lay typically 10% from the measured ones, and within 25% four times in five, though small ones can be far off."}, "notes": ["The gradients are for atoms at rest. Vzz is the tensor's principal value of largest size. A coupling is the size of eQVzz/h, for the isotope's tabulated quadrupole moment Q (Stone, IAEA, INDC(NDS)-0833, 2021)."], "caution": "Some of these results are doubtful; see the notes after them.", "values": {"sites": {"Zr": {"Vzz_1e21_V_per_m2": -1.61, "asymmetry": 0.0, "Vzz_axis": "along c", "isotope": "91Zr", "quadrupole_coupling_size_MHz": 6.87, "highest_NQR_line_MHz": 2.06}, "P": {"Vzz_1e21_V_per_m2": -1.06, "asymmetry": 0.0}, "Se": {"Vzz_1e21_V_per_m2": 0.98, "asymmetry": 0.0}}}, "structure": {"cell": {"a": 3.736, "c": 27.797}, "sites": [["Zr", "6c", 0, 0, 0.3882], ["P", "3a", 0, 0, 0], ["Se", "6c", 0, 0, 0.2206]], "relaxed_in": "r²SCAN+rVV10", "starting_structure": "a calculated one, made by putting other elements into a structure from the Materials Project or the Crystallography Open Database and relaxing it with the learned potential PET-OMat"}, "ground_state": {"method": "r²SCAN+rVV10", "program": "dft", "energy_above_hull_meV_per_atom": 5, "magnetic_order": "none"}, "notes_on_the_results": {"notes": ["At P and Se, a coarser mesh of k-points may change the gradient by up to a quarter, or by 0.04 × 10²¹ V/m² where it is small."]}, "run_times": {"this_property": ["r²SCAN+rVV10 single point with electric field gradients, 2 runs (5 atoms): 6 s (2,000 k-points) and 13 s (4,624 k-points) on 16 vCPUs (AMD EPYC)."]}}